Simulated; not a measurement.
{"formula": "C5H3AgO3", "space_group": "P2_1/c", "property": "band gap", "method": {"name": "HSE06, without phonons or spin–orbit coupling, but for the values that name the coupling", "program": "dft", "known_error": "In our tests on 80 compounds of Cu or Ag, HSE06 missed the measured gap by 0.35 eV on average, and was usually too narrow."}, "notes": ["HSE06's band edges were sought on its k-mesh, at points where the ground state's bands lie at or near their edges, and where its own levels pointed to a narrower gap. So a place that symmetry doesn't fix is usually taken from those bands, and is only rough.", "Coordinates of k are in the reciprocal axes of the conventional cell."], "structure": {"cell": {"a": 5.621, "b": 16.903, "c": 6.39, "beta": 125.81}, "sites": [["Ag", "4e", 0.1967, 0.0023, 0.3606], ["H", "4e", -0.0132, 0.7176, 0.881], ["H", "4e", 0.1372, 0.1295, 0.0479], ["H", "4e", 0.4601, 0.2113, 0.503], ["C", "4e", 0.1877, 0.6918, 0.0413], ["C", "4e", 0.3671, 0.1447, 0.1577], ["C", "4e", 0.4436, 0.6251, 0.4028], ["C", "4e", 0.4734, 0.5782, 0.6094], ["C", "4e", 0.4659, 0.6877, 0.1067], ["O", "4e", 0.1701, 0.6543, 0.2186], ["O", "4e", 0.2395, 0.5631, 0.5877], ["O", "4e", 0.271, 0.0562, 0.7085]], "relaxed_in": "r²SCAN+rVV10", "starting_structure": "a measured one from the Crystallography Open Database"}, "values": {"band_gap_eV": 3.93, "gap_type": "indirect", "valence_top_at": "zone-boundary point k = (0.5, 0, 0)", "conduction_bottom_at": "near k = (0.03, 0, −0.45)", "least_direct_gap_eV": 4.21, "least_direct_gap_at": "near k = (0.29, 0.05, −0.69)", "band_gap_with_spin_orbit_eV": 3.9}, "ground_state": {"method": "r²SCAN+rVV10", "program": "dft", "energy_above_hull_meV_per_atom": 294, "band_gap_eV": 2.7, "magnetic_order": "none"}, "notes_on_the_results": {"notes": ["The gap with spin–orbit coupling is HSE06's, less the 0.03 eV that the coupling takes from the gap in r²SCAN on this structure.", "The remaining notes are on the crystal's structure and ground state.", "Its volume ends 6% smaller than in the measured structure from which it began. The calculation leaves out thermal and zero-point expansion."]}, "run_times": {"this_property": ["HSE06 single point with band energies (48 atoms, 24 k-points, bands at 6 k-points): 54 s on 32 vCPUs (AMD EPYC).", "r²SCAN single point, 2 runs (48 atoms): 12 s (24 k-points) and 18 s (88 k-points) on 16 vCPUs (AMD EPYC).", "r²SCAN single point with band energies, 3 runs (48 atoms, 24 k-points): from 18 s (bands at 58 k-points) to 21 s (bands at 44 k-points) on 16 vCPUs (AMD EPYC), summing to 57 s.", "r²SCAN+SOC single point with band energies (48 atoms, 24 k-points, with a search for the band edges over many further k-points): 31 s on 16 vCPUs (AMD EPYC).", "Together these used 60 vCPU-minutes.", "Of these, the runs added for a study of the band edges with spin–orbit coupling (methods run: r²SCAN, r²SCAN+SOC) used 31 vCPU-minutes.", "A calculation may also rest on runs that weren't added for it."]}}